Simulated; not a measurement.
{"defect": "a vacancy of O", "place": "4.7 Å from the electrode's outer plane at interface 2, in the monoclinic HfO₂", "stack": "monoclinic HfO₂(001) between TiN(111) electrodes", "series": ["A vacancy of O (3-fold in the interior), in a stack of monoclinic HfO₂(001) between TiN(111) electrodes, by its depth"], "model": "The clean cell has 356 atoms and an area of 159 Å², with sides of 15.3 and 10.4 Å. It repeats the electrode and the oxide with no vacuum, so it's a shorted capacitor with two interfaces, whose outer planes of metal are 18.3 Å apart. The electrode is 7 atomic planes of rock-salt TiN(111), ending in Ti. It's strained by +2.5% and 0.0% in the plane, to fit the oxide, which has r²SCAN's lattice. The oxide has its exact formula, with no further oxygen for the electrode. From interface 1 to 2, its planes of 12 cations have 12, 24, 24, 24, 24, 24 and 12 O atoms before, between and after them. The learned potential PET-MAD annealed its faces from 2200 K, with springs that kept the electrode whole and the layers from mixing. r²SCAN took the lowest of 3 such stacks, tried 28 local disturbances on it (none of the last round lowered it by over 0.06 eV), and relaxed its atoms and period. It is one model, and a real interface has many structures.", "method": "Plane-wave PAW DFT, with waves that fade out about a cutoff of 510 eV and end at 561, a shifted 2×2×1 k-mesh and 0.2 eV of Gaussian smearing, extrapolated to none. The meta-GGA r²SCAN and the screened hybrid HSE06 each relaxed all the atoms, and the meta-GGA LAK is a single point on r²SCAN's structures. Each functional's last run had a search for lower electronic states, and a free spin unless a note says otherwise. A hybrid gives the oxide the widest gap of these, and is the least suited to the metal. The learned potential PET-MAD relaxed 9 starts at this site. r²SCAN relaxed 2 of the resulting forms and the unrelaxed site, and then the lowest with its ions moved as for a higher and a lower charge. HSE06 began from r²SCAN's lowest, from any near rival of another charge, from the unrelaxed site, and with those moves if a level lay near the Fermi level. Before r²SCAN's lowest form was chosen, another learned potential relaxed 64 distortions of the best so far, which gave no new form to try. The lattice is the clean stack's. Every formation energy includes r²SCAN's step to a 4×4×1 mesh, which is +0.00 eV. The oxide's band edges are its bulk's in the same functional, lined up by the potential at its inner atoms. The cell is neutral, so any charge on the defect comes from the electrodes, whose Fermi level sets it. Every value is for this cell's 6.3 × 10¹³ defects per cm², with no correction to a lone defect. Inside the oxide that density favours smaller charges, lowers a positive defect's levels and raises a negative one's. No value has vibrations or temperature.", "known_errors": "Against 10 measured barriers for electrons, in stacks with stoichiometric interfaces, HSE06 was 1.34 eV off on average (42% of their size), mostly too low. That failed our check, as it did no better between like cases than predicting no change. Against 8 measured barriers for electrons, in stacks with oxidised interfaces, HSE06 was 0.80 eV off on average (25% of their size), mostly too low. That failed our check, as it did no better between like cases than predicting no change. A defect's shift of the barrier had the measured sign in 9 of 9 cases in HSE06, as a median over sites, though 7 of those medians were under 0.1 eV. No formation energy or size of a shift was checked. Where this model's barriers differ from a real gate's, a defect inside the oxide can take another charge there, and its energy differs by about its charge times that. In r²SCAN, doubling the cell's area (at one k-point) lowered the formation energies of charged defects inside the oxide by 0.07 to 0.21 eV in HfO₂ (four cases, averaging 3.5% of their mean size) and by 0.4 to 0.5 eV in SiO₂ (three, 23%). It moved two in amorphous Al₂O₃ by −0.1 and +0.7 eV, the second of which had rebuilt the small cell's glass, and two at an interface by up to 0.06 eV. A harder search, from other random starts, agreed within 0.02 eV in 22 of 23 sampled cases, and lowered one O vacancy in a glass by 1.4 eV (23%). Both used only PET-MAD. Further starts from another learned potential lowered 5 of 50 cases by over 0.1 eV, by a median of 0.4 eV (19%) and up to 4.8, and the method says whether this case had those. No search annealed, so a lower form can still be missed, above all in a glass.", "notes": ["HSE06 gave no result. It ran out of memory or crashed, on the largest machine too."], "conventions": "A formation energy exchanges atoms with O₂ molecules. Edges and peaks count from the Fermi level, and the near atoms' places from the defect, with z rising through the oxide from interface 1 to 2. The barrier runs from the Fermi level to the oxide's conduction edge, and HSE06's is for its own relaxed stack. The bands' shift fades towards a far electrode because the two are shorted. A peak is one in the density of Kohn–Sham states on the oxide's atoms near the defect, between −5 and +2.8 eV, and isn't a charge transition level. An orbital of both spins that lay wholly on those atoms would count as two states. The defect's charge state counts from the clean site, and is inferred from the count of electrons, the spin and the electrode's gain of Bader electrons, where those agree. Other charge states are given if they were found within 0.7 eV in r²SCAN, or 0.35 in HSE06. The electrode's gain is a tenth to four fifths of the charge, since the oxide's polarisation offsets part of it, and its outer layer can take part. The energy of moving this site's O atom elsewhere is the vacancy's formation energy plus that of the O in its new place, in a separate cell with r²SCAN's structure, so the two don't interact. A negative scavenging energy means that the electrode's interior would take it. An O that is added at the interface often takes another's site and pushes that one along it or into the oxide, so its energy depends on this model's structure.", "the_site_in_the_clean_stack_in_r²SCAN": [{"atom": "O310", "bonds_angstrom": ["Hf 2.01", "Hf 2.04", "Hf 2.23"], "bader_charge": -1.32}], "formation_energy_eV": {"LAK": 6.47, "r²SCAN": 6.54}, "inferred_charge_state": {"LAK": "0", "r²SCAN": "0"}, "scavenging_energies_eV": {"on an inner site of the electrode's N, which is pushed towards the interface or into it": {"LAK": 6.59, "r²SCAN": 6.46}, "in a vacancy of N that the electrode already has": {"LAK": 1.77, "r²SCAN": 1.7}}, "moving_its_O_to_the_nearer_interface_eV": {"LAK": 0.91, "r²SCAN": 0.84}, "electron_barrier_of_the_clean_interface_eV": {"LAK": 1.05, "r²SCAN": 0.93}, "agreement_of_the_functionals": {"formation_energy": "the same sign in all, with a spread of 0.07 eV, or 1% of its mean size"}, "relaxed_structure": {"r²SCAN": {"bonds_angstrom": {"Hf298": {"O296": 2.05, "O316": 2.13, "O286": 2.15, "O274": 2.15, "O322": 2.19, "O280": 2.32}, "Hf307": {"O295": 2.01, "O331": 2.07, "O290": 2.12, "O319": 2.15, "O283": 2.27, "O326": 2.28}, "Hf334": {"O350": 2.01, "O331": 2.01, "O322": 2.13, "O315": 2.28, "O351": 2.79, "Ti4": 3.0}}, "distances_across_the_vacancy_angstrom": {"Hf307–Hf334": {"now": 3.36, "clean": 3.38}, "Hf298–Hf334": {"now": 3.37, "clean": 3.47}, "Hf298–Hf307": {"now": 3.83, "clean": 3.86}}, "largest_move_of_a_host_atom_angstrom": {"within 5 Å": 0.14, "beyond": 0.05}, "near_atoms_angstrom": {"Hf298": [-1.2, 1.36, -0.7], "Hf307": [1.65, -1.18, -0.41], "Hf334": [-0.79, -0.78, 1.86], "O331": [0.85, -1.85, 1.37], "O322": [-2.32, 0.32, 0.87], "O350": [0.36, 0.74, 2.47], "O274": [-0.36, 0.58, -2.52], "O296": [0.46, 2.5, -1.1], "O295": [0.43, -2.58, -1.19], "O290": [2.36, 0.3, -1.75], "O326": [2.82, 0.27, 0.89], "O315": [-1.89, -2.34, 0.61], "O286": [-2.74, 0.29, -1.74], "Hf344": [2.0, 1.77, 2.09], "O316": [-1.89, 2.84, 0.67], "Hf303": [-3.41, -1.2, -0.37], "Hf272": [1.23, 1.81, -2.98], "O319": [3.19, -2.33, 0.54], "O283": [2.79, -2.24, -2.06], "O280": [-2.28, 2.94, -2.0], "O351": [-2.3, -2.54, 3.42], "Ti4": [-1.03, -1.68, 4.72]}}}, "electrons": {"LAK": {"oxide_edges_nearest_the_defect_in_the_clean_stack_eV": {"valence": -3.84, "conduction": 0.96}, "those_edges_as_the_layer_of_defects_shifts_them_eV": {"valence": -3.85, "conduction": 0.95}, "peaks_that_it_adds_in_that_gap": [{"eV": -1.71, "state": "filled", "states_on_the_near_atoms": 0.6, "mostly_on": ["Hf334", "Hf298", "Hf307"]}, {"eV": -0.78, "state": "filled", "states_on_the_near_atoms": 1.0, "mostly_on": ["Hf298", "Hf307", "Hf334"]}], "bader_electrons_gained_by_the_electrode": -0.05, "bader_charges": {"Hf298": 2.28, "Hf307": 2.46, "Hf334": 1.92}, "their_changes_from_the_clean_stack": {"Hf298": -0.5, "Hf307": -0.31, "Hf334": -0.4}, "spin_on_the_near_atoms_muB": 0.03, "shift_of_the_oxide's_bands_eV_by_distance_from_that_interface": {"4 Å": -0.01, "7 Å": -0.01, "10 Å": -0.01, "12 Å": -0.01, "15 Å": 0.0}}, "r²SCAN": {"oxide_edges_nearest_the_defect_in_the_clean_stack_eV": {"valence": -3.73, "conduction": 0.85}, "those_edges_as_the_layer_of_defects_shifts_them_eV": {"valence": -3.75, "conduction": 0.83}, "peaks_that_it_adds_in_that_gap": [{"eV": -1.63, "state": "filled", "states_on_the_near_atoms": 0.6, "mostly_on": ["Hf334", "Hf298", "Hf307"]}, {"eV": -0.68, "state": "filled", "states_on_the_near_atoms": 0.9, "mostly_on": ["Hf298", "Hf307", "Hf334"]}], "bader_electrons_gained_by_the_electrode": -0.04, "bader_charges": {"Hf298": 2.28, "Hf307": 2.41, "Hf334": 1.87}, "their_changes_from_the_clean_stack": {"Hf298": -0.44, "Hf307": -0.31, "Hf334": -0.4}, "spin_on_the_near_atoms_muB": 0.03, "shift_of_the_oxide's_bands_eV_by_distance_from_that_interface": {"4 Å": -0.02, "7 Å": -0.02, "10 Å": -0.02, "12 Å": -0.01, "15 Å": -0.01}}}, "run_times": ["search of the defect's forms with the learned potential PET-MAD, 5 runs (355 to 357 atoms): 167 to 641 s each on 16 vCPUs (AMD EPYC).", "relaxation with r²SCAN, 22 runs (355 to 357 atoms): 173 to 5,392 s each on 32 vCPUs (AMD EPYC, AMD EPYC 9755, Intel Xeon).", "single point with r²SCAN, 5 runs (355 to 357 atoms): 1,857 to 3,503 s each on 32 vCPUs (AMD EPYC).", "run in the DFT code that needed a larger machine (355 atoms): 7,253 s on 32 vCPUs (Intel Xeon).", "relaxation with r²SCAN (355 atoms): 129 s on one H100.", "relaxations with a learned potential, and not DFT, 5 runs (355 to 357 atoms): 9 to 17 s each on one shared H100.", "single point with r²SCAN, 4 runs (355 to 357 atoms): 113 to 131 s each on one H100.", "single point with r²SCAN, 3 runs (356 to 357 atoms): 125 to 140 s each on one H200.", "single point with HSE06, 6 runs (355 to 357 atoms): 1,436 to 3,213 s each on one H200.", "relaxation with HSE06 (356 atoms): 470 s on one H200.", "relaxation with HSE06, 3 runs (355 atoms): 484 to 636 s each on one H100.", "single point with HSE06, with no result as it ran out of memory: 976 s on one H100.", "run in the DFT code that needed a larger machine, 2 runs (355 to 356 atoms): 721 to 6,782 s each on 60 vCPUs (AMD EPYC, Intel Xeon).", "single point with LAK, 5 runs (355 to 357 atoms): 3,056 to 7,056 s each on 32 vCPUs (AMD EPYC).", "single point with LAK (355 atoms): 142 s on one H100.", "survey of an interstitial's places with the learned potential PET-MAD, 2 runs (357 atoms): 273 to 488 s each on 16 vCPUs (AMD EPYC).", "single point with PBEsol, 5 runs (355 to 357 atoms): 675 to 1,166 s each on 32 vCPUs (AMD EPYC, Intel Xeon)."]}